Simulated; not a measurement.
{"formula": "Ag2MnBr6", "space_group": "Pnnm", "property": "Bader charges", "method": {"name": "r²SCAN+U+rVV10 (U = 1.7 eV on Mn), with Bader's analysis of the density", "program": "our DFT code", "known_error": "In our tests on over 100 crystals, our DFT code's and VASP's mean charges of an element differed by 0.01 e in the median, and by about 0.3 e at most, in perchlorates, where our DFT code's match a calculation with all the electrons."}, "notes": ["A Bader charge is not an oxidation state: in a salt it's usually smaller, and in an alloy it also counts how the atoms share the space.", "Our own script averages the atoms' charges, and gives any maximum of the density on a bond between two like atoms of a non-metal or metalloid to those atoms.", "Electrons between the atoms, as in an electride, count as an atom's unless the density has a maximum there.", "The remaining notes are on the crystal's structure and ground state.", "r²SCAN+U+rVV10 can choose the wrong magnetic order, or give one to a crystal that really has none."], "caution": "The crystal's structure or ground state is in some doubt; see the notes after the results.", "values": {"mean_charges_e": {"Ag": 0.66, "Mn": 1.38, "Br": -0.45}, "mean_basin_volumes_Å3": {"Ag": 17.6, "Mn": 11.6, "Br": 32.0}}, "structure": {"cell": {"a": 6.141, "b": 6.751, "c": 11.526}, "sites": [["Ag", "4e", 0, 0, 0.1715], ["Mn", "2c", 0, 0.5, 0], ["Br", "4g", 0.2441, 0.1781, 0], ["Br", "8h", 0.2453, 0.6674, 0.1608]], "relaxed_in": "r²SCAN+U+rVV10 (U = 1.7 eV on Mn)", "starting_structure": "a calculated one from the Alexandria database"}, "ground_state": {"method": "r²SCAN+U+rVV10", "program": "our DFT code", "energy_above_hull_meV_per_atom": 38, "magnetic_order": "ferrimagnetic"}, "notes_on_the_results": {"notes": ["The remaining notes are on the crystal's structure and ground state.", "The crystal comes out as a metal with its U, which suits insulators: a U favours moments, and an order of charges or orbitals that would open a gap can be missed."]}, "run_times": {"this_property": ["Our DFT code, r²SCAN+U+rVV10 single point with Bader charges (18 atoms, 224 k-points, spin-polarised): 95 s on 16 vCPUs (Intel Xeon)."]}}